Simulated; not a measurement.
{"formula": "Ca2Ni3Al9", "space_group": "Cmcm", "property": "optical response and colour of a metal", "method": {"name": "r²SCAN", "program": "dft", "known_error": "In our tests on 21 metals, its reflectance near 633 nm missed the measured one by 4 percentage points in the median, but by 19 to 28 in copper, TiN and AuAl₂, and in an earlier test by 38 in VN."}, "notes": ["The spectrum is that of independent particles, without local fields or spin–orbit coupling. The free electrons' damping isn't calculated, but taken as 0.1 eV. The transitions between bands are smeared by 0.1 eV, and their lifetimes, which would smooth peaks and dips, are left out.", "A reflectance is a flat surface's at normal incidence, and the colour is that of its mirror reflection in daylight. They and ε are means over polarisations. The film is free-standing and has that mean ε, and the sunlight is AM1.5G. The sphere is far smaller than the wavelength, and a value for a range is a mean over photon energy.", "The lowest plasmon is taken as the first energy at which ε₁ rises through zero with an ε₂ under 2, or under 5 if that zero is sharp. The strongest peak of energy loss can lie far higher. Over 8 eV ε₁ often grazes zero, so the plasmon can be many eV wide, and another zero could have counted. Its energy hasn't been tested against measurement."], "values": {"unscreened_plasma_energy_of_free_electrons_eV": 3.1, "least_unscreened_plasma_energy_over_polarisations_eV": 2.32, "polarisation_of_plasmon_and_onset": "along a", "lowest_plasmon_eV": 15.61, "interband_onset_eV": null, "reflectance_percent": {"450 nm": 60, "550 nm": 60, "633 nm": 58, "650 nm": 58}, "permittivity_at_633_nm": {"ε1": 12, "ε2": 35}, "interband_ε2": {"0.5 eV": 26, "0.75 eV": 18, "1 eV": 18, "1.25 eV": 23, "1.5 eV": 29, "2 eV": 35, "3 eV": 21, "5 eV": 7.0}, "colour_CIELAB": {"L*": 82, "a*": -1, "b*": 0, "C*": 1}, "sunlight_absorbed_by_an_opaque_piece_percent": 44, "daylight_through_a_10_nm_film_percent": 12, "width_of_hyperbolic_range_eV": 0.0, "absorption_of_a_small_sphere_in_water_um2_per_um3": {"400 to 700 nm": 9.2, "700 to 1350 nm": 3.1}, "mean_interband_ε2_from_800_to_2500_nm": 22}, "structure": {"cell": {"a": 12.754, "b": 7.466, "c": 9.287}, "sites": [["Ca", "8g", 0.161, 0.1672, 0.25], ["Ni", "4a", 0, 0, 0], ["Ni", "8e", 0.3299, 0, 0], ["Al", "4c", 0, 0.8727, 0.25], ["Al", "8f", 0, 0.3322, 0.0428], ["Al", "8g", 0.1052, 0.5538, 0.25], ["Al", "16h", 0.1684, 0.1665, 0.5718]], "relaxed_in": "r²SCAN", "starting_structure": "a guess, made by putting other elements into another crystal's structure, and relaxing or resizing it with learned potentials"}, "ground_state": {"method": "r²SCAN", "program": "dft", "energy_above_hull_meV_per_atom": 2, "magnetic_order": "none"}, "notes_on_the_results": {"notes": ["The free electrons' plasma energy is 3.10 eV (3.5 along a, 3.4 along b and 2.3 along c). The plasmon is given for light polarised along a, where the crystal conducts best. That polarisation's ε₁ first rises through zero at 0.62 eV, but with an ε₂ of 30 that is too damped to count as a plasmon. The lowest zero that is sharp, or has little loss, is the plasmon at 15.61 eV.", "Up to 8 eV, the mean ε₂ of the transitions between bands has a local peak of 35 at 2.0 eV. For light polarised along a, the ε₂ of the transitions between bands is already over 1 at 0.3 eV, the lowest energy that is looked at, so no onset is given. A clear window, in which it stays under 1 just above the plasmon, is looked for only where the plasmon lies under 5 eV.", "At 633 nm, depending on the polarisation, it reflects 57% along a, 55% along b and 63% along c, a contrast of 8 points.", "The absorption of a small sphere of it in water has no strong, clear peak between 0.5 and 5 eV, but rises to 66 μm² per μm³ by 5 eV. The sphere's plasmon needs ε₁ near −3.5 and a small ε₂.", "From 2.17 eV to 2.60 eV, ε₁ is negative for one polarisation and positive for another, and that is the widest of several such stretches. But to count as hyperbolic it has to be larger in size than ε₂ in both, and no such range is 0.05 eV wide. Within that stretch it comes nearest at 2.33 eV, where ε is 3.9 + 30i along a, 5.3 + 30i along b and −6.2 + 36i along c."]}, "run_times": {"this_property": ["r²SCAN single point with independent-particle optics (28 atoms, 144 k-points, 36-point k-mesh for the optics, 285 bands, k·p interpolation between the k-points): 61 s on 16 vCPUs (AMD EPYC)."]}}